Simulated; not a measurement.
{"formula": "AmBrCl", "space_group": "Pnma", "property": "band gap", "method": {"name": "HSE06, without phonons or spin–orbit coupling, but for the values that name the coupling", "program": "our DFT code", "known_error": "We have no test on such magnets, and in our tests on four magnetic dioxides of actinides HSE06 missed the measured gap by 0.3 eV on average."}, "notes": ["The least direct gap is taken within one spin.", "With americium this gap may depend on the code: in our one test, of its diiodide, VASP's was 0.4 eV narrower than our DFT code's.", "That is with the moments along c, and is only an estimate, since a magnet's band edges may be other states in the two methods.", "Coordinates of k are in the reciprocal axes of the conventional cell.", "The remaining notes are on the crystal's structure and ground state.", "Nearly all the compounds of Am from which the hull is built are copies of like elements' compounds, so a missing competing phase is likelier than usual.", "In our tests against measurement, r²SCAN bound trivalent americium too weakly, by about 0.8 eV for each Am atom, and tetravalent by 0.4. So it can make americium divalent where it really isn't.", "r²SCAN puts the filled 5f levels of americium too high and the empty ones too low, so the real gap may be much wider than r²SCAN's, as it was by 1.5 to 2 eV in our tests of three dioxides.", "r²SCAN+rVV10 can choose the wrong magnetic order, or give one to a crystal that really has none."], "values": {"band_gap_eV": 2.26, "gap_type": "indirect", "valence_top_at": "zone-boundary point k = (0.5, 0, 0)", "conduction_bottom_at": "Γ", "least_direct_gap_eV": 2.31, "least_direct_gap_at": "Γ", "band_gap_with_spin_orbit_eV": 1.73}, "structure": {"cell": {"a": 7.726, "b": 4.479, "c": 9.019}, "sites": [["Am", "4c", 0.2332, 0.25, 0.1277], ["Br", "4c", 0.4714, 0.25, 0.8325], ["Cl", "4c", 0.3563, 0.25, 0.4347]], "relaxed_in": "r²SCAN+rVV10", "starting_structure": "a guess, made by putting other elements into another crystal's structure, with its cell estimated from like compounds, by learned potentials and a fit to DFT's volumes"}, "ground_state": {"method": "r²SCAN+rVV10", "program": "our DFT code", "energy_above_hull_meV_per_atom": 0, "band_gap_eV": 1.06, "band_gap_with_spin_orbit_eV": 0.54, "magnetic_order": "ferromagnetic"}, "notes_on_the_results": {"notes": ["Both edges belong to the majority spin.", "The gap with spin–orbit coupling is HSE06's, less the 0.53 eV that the coupling takes from the gap in r²SCAN+rVV10 on this structure."]}, "run_times": {"this_property": ["Our DFT code, HSE06 single point with band energies (12 atoms, 45 k-points, bands at 8 k-points, spin-polarised): 5.2 min on 16 vCPUs (Intel Xeon)."]}}